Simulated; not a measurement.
{"formula": "WMoSeS3", "space_group": "P-6m2", "property": "Raman spectrum", "method": {"name": "harmonic modes at Γ, from force constants by displacements in r²SCAN+rVV10, and Born charges and Raman tensors by perturbation theory in r²SCAN, with Placzek's formula for a powder's areas at 532 nm and 300 K, off resonance", "program": "The DFT code, with our own scripts for the modes, their symmetries and their areas", "known_error": "In our tests on 40 insulators, half of 110 measured Raman lines were met within 1.4%, and nine in ten within 7%; the line of largest area was the one that is measured strongest in 8 of 10 crystals (whose spectra we took from memory), and no efficiency was set against a measured one."}, "notes": ["Strongest means of largest area. Widths aren't calculated, and a narrow line may stand taller.", "Only a few kinds of bond are examined in naming a mode's motion, so it may also stretch others.", "Polar modes are given at their transverse frequencies, with only the Raman area that is scattered within about 15 cm⁻¹ of those. Their longitudinal and oblique waves scatter at other frequencies, and are left out of the lines, the total and the shares.", "Stability away from Γ wasn't calculated.", "The values leave out spin–orbit coupling."], "caution": "Some of these results are doubtful; see the notes after them.", "structure": {"cell": {"a": 3.201, "c": 25.282}, "sites": [["W", "2g", 0, 0, 0.2455], ["Mo", "1c", "1/3", "2/3", 0], ["Mo", "1d", "1/3", "2/3", 0.5], ["Se", "2g", 0, 0, 0.433], ["S", "2g", 0, 0, 0.0612], ["S", "2h", "1/3", "2/3", 0.1841], ["S", "2h", "1/3", "2/3", 0.3069]], "relaxed_in": "r²SCAN+rVV10", "starting_structure": "a calculated one from the Alexandria database"}, "values": {"lines_allowed_by_symmetry": 16, "strongest_line_cm-1": 248, "strongest_line_percent_of_area": 29, "strongest_line_efficiency_1e-9_per_cm_per_sr": 1400, "total_efficiency_1e-9_per_cm_per_sr": 4900, "lines": [{"frequency_cm-1": 18, "symmetry": "E″", "area_percent_of_strongest": null, "kinetic_energy_and_motion": "W 74%, S 26%"}, {"frequency_cm-1": 19, "symmetry": "E′", "area_percent_of_strongest": null, "kinetic_energy_and_motion": "Mo 44%, Se 37%, S 15%"}, {"frequency_cm-1": 27, "symmetry": "E′", "area_percent_of_strongest": null, "kinetic_energy_and_motion": "Mo 33%, W 31%, S 29%"}, {"frequency_cm-1": 31, "symmetry": "A1′", "area_percent_of_strongest": null, "kinetic_energy_and_motion": "W 75%, S 25%"}, {"frequency_cm-1": 172, "symmetry": "E″", "area_percent_of_strongest": "<1", "kinetic_energy_and_motion": "Se 100%"}, {"frequency_cm-1": 248, "symmetry": "A1′", "area_percent_of_strongest": 100, "kinetic_energy_and_motion": "Se 100%"}, {"frequency_cm-1": 283, "symmetry": "E″", "area_percent_of_strongest": "<1", "kinetic_energy_and_motion": "S 100%; stretches Mo–S"}, {"frequency_cm-1": 294, "symmetry": "E′", "area_percent_of_strongest": "<1", "kinetic_energy_and_motion": "S 100%; stretches W–S"}, {"frequency_cm-1": 294, "symmetry": "E″", "area_percent_of_strongest": "<1", "kinetic_energy_and_motion": "S 100%; stretches W–S"}, {"frequency_cm-1": 295, "symmetry": "E′", "area_percent_of_strongest": 9, "kinetic_energy_and_motion": "Mo 62%, Se 38%"}, {"frequency_cm-1": 351, "symmetry": "E′", "area_percent_of_strongest": 91, "kinetic_energy_and_motion": "S 74%, W 26%; stretches W–S"}, {"frequency_cm-1": 351, "symmetry": "E″", "area_percent_of_strongest": "<1", "kinetic_energy_and_motion": "S 74%, W 26%; stretches W–S"}, {"frequency_cm-1": 379, "symmetry": "E′", "area_percent_of_strongest": 47, "kinetic_energy_and_motion": "S 60%, Mo 40%; stretches Mo–S"}, {"frequency_cm-1": 411, "symmetry": "A1′", "area_percent_of_strongest": 17, "kinetic_energy_and_motion": "S 100%; stretches Mo–S"}, {"frequency_cm-1": 422, "symmetry": "A1′", "area_percent_of_strongest": 74, "kinetic_energy_and_motion": "S 100%; stretches W–S"}, {"frequency_cm-1": 435, "symmetry": "A1′", "area_percent_of_strongest": "<1", "kinetic_energy_and_motion": "S 75%, W 25%; stretches W–S"}], "optical_modes_by_where_symmetry_allows_them": {"Raman": "5A1′ + 5E″", "infrared": "6A2″", "Raman and infrared": "6E′"}, "mean_electronic_permittivity": 11.53}, "ground_state": {"method": "r²SCAN+rVV10", "program": "dft", "energy_above_hull_meV_per_atom": 10, "magnetic_order": "none"}, "notes_on_the_results": {"notes": ["Its lines under 50 cm⁻¹ aren't counted among the strongest, in the shares or in the efficiencies. They lie close to the laser's own line, and their areas go nearly as the inverse square of an unsure frequency. As calculated, and in percent of the strongest line above 50 cm⁻¹, those areas are under 1 at 18, under 1 at 19, 17 at 27 and 1 at 31 cm⁻¹.", "The line at 351 cm⁻¹ is 91% as strong as the strongest, so a small error could make them change places.", "In the vibration at 248 cm⁻¹, with the largest move of an atom taken as 0.1 Å, the first-order changes of length include +0.07 Å for Mo–Se (2.51 Å long).", "For the three strongest lines above 50 cm⁻¹, the sites with at least 15% of the kinetic energy are: Se (100%) in the A1′ line at 248 cm⁻¹; S2 (37%), S3 (37%) and W (26%) in the E′ line at 351 cm⁻¹; S3 (52%) and S2 (44%) in the A1′ line at 422 cm⁻¹. An element's sites are numbered in the structure's order.", "With a least direct gap of only 0.97 eV in r²SCAN+rVV10, the Raman strengths are rough, and in our test a gap of 1.2 eV gave ZnO the wrong strongest line. They grow fast as a gap narrows, so any error in the gap shows in them, and a laser of 2.33 eV that is near the real gap, or above it, gives other strengths, by resonance.", "The lowest frequency is too near zero to tell whether the crystal would distort, since for such a vibration a real one under 20 cm⁻¹ can't be told from an imaginary one.", "The remaining notes are on the crystal's structure and ground state.", "The crystal's relaxation began in space group P3m1 with 12 atoms in the primitive cell, and ended within 0.03 Å of the higher symmetry of space group P-6m2.", "At its size, the gap in r²SCAN+rVV10 is typically 20 to 40% too narrow, by our tests, and can be under half the real one."]}, "run_times": {"this_property": ["r²SCAN+rVV10 finite-difference Γ-point phonons with their ground state (12 atoms, 200 k-points): 5.3 min on 16 vCPUs (Intel Xeon).", "r²SCAN DFPT permittivity and Born charges with their ground state (12 atoms, 200 k-points, further k-points of its own for the field's response): 70 s on 16 vCPUs (Intel Xeon).", "r²SCAN DFPT Raman tensors and χ⁽²⁾ with their ground state (12 atoms, 49 k-points, 338-point k-mesh for the density and further k-points of its own for the field's response): 2.5 min on 16 vCPUs (Intel Xeon).", "Together these used 2.4 vCPU-hours."]}}